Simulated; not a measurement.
{"formula": "Ba4HgI5", "space_group": "Immm", "property": "electric field gradients and quadrupole couplings", "method": {"name": "r²SCAN+rVV10", "program": "dft", "known_error": "These runs use the DFT code's usual PAW data, as the ground state did."}, "notes": ["The gradients are for atoms at rest. Vzz is the tensor's principal value of largest size. A coupling is the size of eQVzz/h, for the isotope's tabulated quadrupole moment Q (Stone, IAEA, INDC(NDS)-0833, 2021). A site's number counts its element's sites in the structure's order.", "Spin–orbit coupling is left out, which can move the gradients at and beside Hg and I. In our tests it moved some heavy elements' by next to nothing, and Bi's in Bi₂Se₃ by over half.", "We haven't compared a gradient at Hg with measurement, so the known error doesn't cover it.", "The gradients are those of the magnetic state, whose order, uneven filling of the orbitals or slight distortion can give a site a gradient or an asymmetry that the structure's symmetry forbids. Where it makes a site's atoms differ, the largest is given. An NQR line leaves out the hyperfine field of that order, which would split it.", "The remaining notes are on the crystal's structure and ground state.", "r²SCAN+rVV10 can choose the wrong magnetic order, or give one to a crystal that really has none."], "caution": "Some of these results are doubtful; see the notes after them.", "values": {"sites": {"Ba1": {"Vzz_1e21_V_per_m2": 0.67, "asymmetry": 0.96, "isotope": "137Ba", "quadrupole_coupling_size_MHz": 3.82, "highest_NQR_line_MHz": 2.18}, "Ba2": {"Vzz_1e21_V_per_m2": -1.73, "asymmetry": 0.09, "isotope": "137Ba", "quadrupole_coupling_size_MHz": 9.85, "highest_NQR_line_MHz": 4.93}, "Hg": {"Vzz_1e21_V_per_m2": -3.64, "asymmetry": 0.4, "Vzz_axis": "along b", "isotope": "201Hg", "quadrupole_coupling_size_MHz": 34.0, "highest_NQR_line_MHz": 17.5}, "I1": {"Vzz_1e21_V_per_m2": -10.6, "asymmetry": 0.92, "isotope": "127I", "quadrupole_coupling_size_MHz": 176, "highest_NQR_line_MHz": 47.0}, "I2": {"Vzz_1e21_V_per_m2": 6.49, "asymmetry": 0.28, "isotope": "127I", "quadrupole_coupling_size_MHz": 108, "highest_NQR_line_MHz": 31.9}}}, "structure": {"cell": {"a": 5.075, "b": 9.355, "c": 19.995}, "sites": [["Ba", "4g", 0, 0.2571, 0], ["Ba", "4i", 0, 0, 0.3204], ["Hg", "2c", 0.5, 0.5, 0], ["I", "2b", 0, 0.5, 0.5], ["I", "8l", 0, 0.2371, 0.1713]], "relaxed_in": "r²SCAN+rVV10", "starting_structure": "a calculated one from the Alexandria database"}, "ground_state": {"method": "r²SCAN+rVV10", "program": "dft", "energy_above_hull_meV_per_atom": 72, "magnetic_order": "antiferromagnetic"}, "notes_on_the_results": {"notes": ["Where the asymmetry is near 1, Vzz's sign and axis say little.", "The remaining notes are on the crystal's structure and ground state.", "The crystal's relaxation began in space group C2/m with 10 atoms in the primitive cell, and ended within 0.03 Å of the higher symmetry of space group Immm.", "The ground state's band edges weren't searched for again with spin–orbit coupling, so its gap with that may be too wide.", "In r²SCAN+rVV10, a gap as narrow as this crystal's is often half the real one, or less."]}, "run_times": {"this_property": ["r²SCAN+rVV10 single point with electric field gradients (20 atoms, 4×4×4 k-mesh, spin-polarised): 92 s on 16 vCPUs (Intel Xeon)."]}}